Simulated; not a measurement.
{"material": "TiOs on AlGaN₂(0001)", "family": "contacts to nitride semiconductors", "design": {"semiconductor": "AlGaN2", "face": "(0001)", "contact": "TiOs"}, "name": "TiOs on AlGaN₂(0001)", "semiconductor": "AlGaN2", "semiconductor_face": "(0001)", "contact": "TiOs", "contact_structure": "relaxed from COD 1537945", "contact_space_group": "Pm-3m", "spin": "none, so any magnetic order is left out", "terminating_element": null, "segregated_element": null, "method": "Periodic cells of alternating semiconductor and contact, each with two interfaces and its own orientation of the contact, which takes the strain. The learned potential PET-MAD chose each cell's endings and arrangement. Our DFT code then relaxed all but the semiconductor's middle in r²SCAN (PAW, 480 eV). A barrier joins r²SCAN's Fermi level to the bulk's HSE06 band edges through the electrostatic potential in that middle, with spin–orbit coupling in the valence edge. It is the named face's, and the interface energy is the mean of that face's and the opposite one's. The interface energy is against the bulk semiconductor and the strained contact, whose strain energy is the learned potential's, at the chemical potentials given, which are in the middle of any range that is left free, and against the pure element for any added atoms. That with no reservoir has each cell at the potentials that favour it least, of those that the two crystals allow with the difference between the two mixed elements held as given. A relaxation has settled once its forces are under 0.12 eV/Å and the next step promises under 0.03 eV, or once they are under 0.35 eV/Å and two steps have gained under 0.03 eV.", "check_against_measurements": {"summary": "This method failed its comparison with measurements on such contacts. Against published electron barriers of 13 contacts on GaN and AlN, it was 1.16 eV off (root mean square), though studies of n-type and p-type layers differ by more than that among themselves. Within one study, the difference between two contacts was 1.00 eV off, which is worse than the 0.42 eV of predicting none. AlGaN₂, BN, most compounds and interface energies are unchecked. That comparison came before the search was made to favour stoichiometric faces, and a rerun of most of its cases was still worse than predicting none. The calculated gaps of GaN and AlN are 3.15 and 5.61 eV, against a measured 3.43 (Liu et al., MRS Proceedings) and 6.02 (Physical Review B 82, 075208, 2010). So these values are this method's, and aren't known to be a real contact's.", "properties": {}}, "notes": ["across this face the ordered alloy is a stack of pure planes, and each face is tried with only three of its four endings, so which parent compound's layer the contact meets, and a surplus of up to a plane, needn't be a preference", "on this polar face the barrier is rough, as the potential's slope in the semiconductor's middle is followed in a straight line to the face", "every interface is clean and at 0 K; the search lets the outer 3 to 4 Å of each crystal mix, which for a reactive metal can take up most or all of the contact, as that may be only 11 Å thick", "the search is short and can miss the lowest arrangement, and the barriers have no image lowering or band bending", "the k-mesh is shifted to leave out the zone's centre, so states at a band's very edge aren't sampled; a negative barrier means that the Fermi level lies in the band, and its size is rough", "VASP supplied the band edges' small steps from the k-mesh to the true extrema, and the spin–orbit shift", "the two mixed elements' chemical potentials differ as the energies of formation of AlN and GaN do, or as nearly as the contact allows", "in choosing the cells, any more or less N than a stoichiometric face has was priced at whichever end of the semiconductor's range of chemical potentials favours it least", "AlGaN₂ is an ordered crystal, which stands for the alloy with equal parts", "the search could add or remove outer atoms, so the element that meets the contact needn't be the one that usually ends this face"], "caution": "Some of these results are doubtful; see the notes after them.", "electron_barrier_eV": 0.72, "hole_barrier_eV": 3.46, "hse06_band_gap_eV": 4.18, "interface_energy_J_per_m2": 1.77, "interface_energy_with_no_reservoir_J_per_m2": 2.93, "values_are": "means over the cells", "cells_without_a_result": 0, "barrier_standard_error_eV": 0.23, "barrier_standard_error_is": "from these cells' scatter", "chemical_potentials_against_the_elements_eV": {"Al": -2.6, "Ga": -0.65, "N": -0.65, "Ti": -0.81, "Os": -0.81}, "cells": [{"contact_face": "(111)", "contact_strains_percent": [-4.5, -4.5], "area_angstrom2": 60.0, "formula": "Al29Ga29N64Os24Ti29", "electron_barrier_eV": 0.96, "hole_barrier_eV": 3.23, "interface_energy_J_per_m2": 1.61, "rough_electron_barrier_at_the_opposite_face_eV": 1.85, "k_mesh": [4, 4, 1], "largest_force_eV_per_angstrom": 0.026, "relaxation_settled": true, "thickest_mixed_layer_angstrom": 0.0, "contact_atoms": 53, "contact_atoms_over_3.6_angstrom_from_the_semiconductors": 31, "structure_from_the_learned_potential": {"lattice_angstrom": [[-1.573, 8.172, 0.0], [-6.291, -5.448, 0.0], [1.731, 5.535, 35.318]], "species": ["Os", "Os", "Os", "Os", "Ti", "Ti", "Ti", "Ti", "Os", "Os", "Os", "Os", "Ti", "Ti", "Ti", "Ti", "Ga", "N", "N", "N", "N", "N", "N", "N", "N", "Ga", "Ga", "Ga", "Ga", "Ga", "Ga", "Ga", "N", "N", "N", "N", "N", "N", "N", "Al", "Al", "Al", "Al", "Al", "Al", "Al", "N", "N", "N", "N", "N", "N", "N", "Ga", "Ga", "Ga", "Ga", "Ga", "Ga", "Ga", "N", "N", "N", "N", "N", "N", "N", "Al", "Al", "Al", "Al", "Al", "Al", "Al", "N", "N", "N", "N", "N", "N", "N", "Ga", "Ga", "Ga", "Ga", "Ga", "Ga", "Ga", "N", "N", "N", "N", "N", "N", "N", "Al", "Al", "Al", "Al", "Al", "Al", "Al", "N", "N", "N", "N", "N", "N", "N", "Ga", "Ga", "Ga", "Ga", "Ga", "Ga", "Ga", "Al", "N", "N", "N", "N", "N", "Al", "Al", "Al", "N", "Al", "Al", "N", "Al", "N", "N", "N", "Al", "N", "N", "N", "Ti", "Ti", "Ti", "Ti", "Ti", "Ti", "N", "Os", "Os", "Os", "Os", "Ti", "Ti", "Ti", "Os", "Os", "Os", "Os", "Ti", "Ti", "Ti", "Ti", "Os", "Os", "Os", "Os", "Ti", "Ti", "Ti", "Ti", "Os", "Os", "Os", "Os", "Ti", "Ti", "Ti", "Ti"], "cartesian_positions_angstrom": [[-4.089, 4.931, -15.52], [-3.302, 0.818, -15.515], [-7.222, 2.194, -15.492], [-6.447, -1.894, -15.425], [-4.923, 2.666, -14.649], [-1.71, 5.345, -14.552], [-0.902, 1.301, -14.489], [-4.13, -1.477, -14.462], [-1.712, -1.004, -13.81], [-2.582, 3.102, -13.695], [-5.562, 0.414, -13.573], [-4.863, -3.754, -13.446], [-3.118, 0.578, -12.56], [-3.827, 5.176, -12.472], [-7.514, 2.063, -12.435], [-6.923, -2.011, -12.308], [-4.8, 2.667, -12.215], [-6.771, 0.047, -11.935], [-4.716, -2.739, -10.695], [-3.127, 0.081, -10.586], [-3.215, 5.411, -10.547], [-1.464, 2.77, -10.542], [-7.826, 2.638, -10.53], [-6.341, 0.006, -10.497], [-4.701, 2.711, -10.318], [-4.682, -0.932, -9.988], [-1.597, -0.92, -9.918], [-6.222, -3.677, -9.908], [-3.048, 1.864, -9.825], [-1.649, 4.55, -9.794], [-4.796, 4.563, -9.795], [-6.275, 1.8, -9.73], [-4.726, -0.907, -7.987], [-1.58, -0.911, -7.949], [-6.277, -3.646, -7.935], [-3.118, 1.823, -7.89], [-1.585, 4.544, -7.876], [-4.73, 4.552, -7.87], [-6.289, 1.801, -7.833], [-3.152, -0.006, -7.346], [-4.731, -2.712, -7.32], [-0.015, -0.002, -7.313], [-1.551, 2.716, -7.306], [-3.156, 5.463, -7.301], [-4.702, 2.726, -7.294], [-6.282, -0.02, -7.298], [-4.724, -2.717, -5.438], [-6.287, -0.008, -5.425], [-3.151, -0.004, -5.455], [-4.714, 2.726, -5.421], [-0.008, 0.002, -5.433], [-1.567, 2.723, -5.429], [-3.147, 5.454, -5.426], [-6.289, -3.632, -4.75], [-1.575, 4.539, -4.751], [-4.715, -0.908, -4.749], [-6.293, 1.816, -4.756], [-1.579, -0.903, -4.752], [-3.142, 1.811, -4.756], [-4.722, 4.545, -4.754], [-6.291, -3.632, -2.798], [-1.573, 4.54, -2.798], [-4.718, -0.908, -2.798], [-6.291, 1.816, -2.798], [-1.573, -0.908, -2.798], [-3.145, 1.816, -2.798], [-4.718, 4.54, -2.798], [-4.718, -2.724, -2.226], [-6.291, 0.0, -2.226], [-3.145, 0.0, -2.226], [-4.718, 2.724, -2.226], [0.0, 0.0, -2.226], [-1.573, 2.724, -2.226], [-3.145, 5.448, -2.226], [-4.718, -2.724, -0.334], [-6.291, 0.0, -0.334], [-3.145, 0.0, -0.334], [-4.718, 2.724, -0.334], [0.0, 0.0, -0.334], [-1.573, 2.724, -0.334], [-3.145, 5.448, -0.334], [-6.291, -3.632, 0.334], [-1.573, 4.54, 0.334], [-4.718, -0.908, 0.334], [-6.291, 1.816, 0.334], [-1.573, -0.908, 0.334], [-3.145, 1.816, 0.334], [-4.718, 4.54, 0.334], [-6.291, -3.632, 2.3], [-1.573, 4.54, 2.3], [-4.718, -0.908, 2.3], [-6.291, 1.816, 2.3], [-1.573, -0.908, 2.3], [-3.145, 1.816, 2.3], [-4.718, 4.54, 2.3], [-4.718, -2.724, 2.872], [-6.291, 0.0, 2.872], [-3.145, 0.0, 2.872], [-4.718, 2.724, 2.872], [0.0, 0.0, 2.872], [-1.573, 2.724, 2.872], [-3.145, 5.448, 2.872], [-4.717, -2.724, 4.772], [-6.291, -0.005, 4.777], [-3.153, -0.008, 4.782], [-4.724, 2.736, 4.785], [0.002, 0.004, 4.773], [-1.562, 2.726, 4.786], [-3.15, 5.449, 4.776], [-6.273, -3.633, 5.426], [-1.579, 4.549, 5.416], [-4.727, -0.922, 5.426], [-6.296, 1.81, 5.409], [-1.566, -0.907, 5.411], [-3.146, 1.816, 5.388], [-4.724, 4.559, 5.431], [-7.854, 2.719, 7.964], [-6.295, 1.799, 7.393], [-6.262, -3.634, 7.425], [-1.588, 4.555, 7.41], [-4.73, 4.569, 7.438], [-3.146, 1.815, 7.371], [-1.563, 2.724, 7.878], [-4.726, 2.731, 7.875], [-3.154, 5.476, 7.981], [-1.559, -0.903, 7.386], [-6.293, -0.013, 7.956], [-3.146, -0.012, 7.889], [-4.732, -0.937, 7.425], [-4.723, -2.726, 8.065], [-1.541, 2.726, 9.749], [-4.754, 2.74, 9.748], [-3.174, 5.538, 9.926], [-1.583, -0.801, 10.59], [-6.276, -0.052, 9.884], [-3.123, -0.05, 9.755], [-4.729, -2.737, 10.114], [-3.147, 1.798, 10.516], [-4.639, -0.761, 10.724], [-1.669, 4.472, 10.609], [-4.605, 4.417, 10.736], [-6.194, 1.757, 10.613], [-6.472, -3.733, 10.739], [0.012, -0.027, 9.876], [-4.718, -2.73, 12.355], [-2.098, 0.628, 12.686], [-2.609, 3.331, 12.656], [-4.706, 1.524, 12.663], [-7.076, 3.138, 13.266], [-3.865, 5.96, 13.22], [-6.322, -0.864, 13.258], [-0.743, 2.296, 14.257], [-4.743, 3.679, 14.241], [-3.94, -0.49, 14.25], [-1.564, 6.369, 14.242], [-5.482, 1.382, 15.186], [-2.363, 4.087, 15.17], [-4.707, -2.711, 15.144], [-1.581, 0.024, 15.177], [-7.072, 3.185, 16.104], [-3.922, 5.913, 16.095], [-6.289, -0.892, 16.102], [-3.144, 1.828, 16.122], [-3.926, -0.448, 17.036], [-0.778, 2.286, 17.029], [-4.717, 3.652, 17.037], [-1.571, 6.367, 17.032], [-5.493, 1.379, 17.971], [-2.367, 4.093, 17.961], [-4.705, -2.716, 17.978], [-1.574, 0.011, 17.95], [-3.915, 5.893, 18.924], [-7.069, 3.179, 18.912], [-3.152, 1.852, 18.917], [-6.298, -0.888, 18.886]]}, "structure_relaxed_in_r2scan": {"lattice_angstrom": [[-1.573, 8.172, 0.0], [-6.291, -5.448, 0.0], [1.731, 5.53, 35.235]], "species": ["Os", "Os", "Os", "Os", "Ti", "Ti", "Ti", "Ti", "Os", "Os", "Os", "Os", "Ti", "Ti", "Ti", "Ti", "Ga", "N", "N", "N", "N", "N", "N", "N", "N", "Ga", "Ga", "Ga", "Ga", "Ga", "Ga", "Ga", "N", "N", "N", "N", "N", "N", "N", "Al", "Al", "Al", "Al", "Al", "Al", "Al", "N", "N", "N", "N", "N", "N", "N", "Ga", "Ga", "Ga", "Ga", "Ga", "Ga", "Ga", "N", "N", "N", "N", "N", "N", "N", "Al", "Al", "Al", "Al", "Al", "Al", "Al", "N", "N", "N", "N", "N", "N", "N", "Ga", "Ga", "Ga", "Ga", "Ga", "Ga", "Ga", "N", "N", "N", "N", "N", "N", "N", "Al", "Al", "Al", "Al", "Al", "Al", "Al", "N", "N", "N", "N", "N", "N", "N", "Ga", "Ga", "Ga", "Ga", "Ga", "Ga", "Ga", "Al", "N", "N", "N", "N", "N", "Al", "Al", "Al", "N", "Al", "Al", "N", "Al", "N", "N", "N", "Al", "N", "N", "N", "Ti", "Ti", "Ti", "Ti", "Ti", "Ti", "N", "Os", "Os", "Os", "Os", "Ti", "Ti", "Ti", "Os", "Os", "Os", "Os", "Ti", "Ti", "Ti", "Ti", "Os", "Os", "Os", "Os", "Ti", "Ti", "Ti", "Ti", "Os", "Os", "Os", "Os", "Ti", "Ti", "Ti", "Ti"], "cartesian_positions_angstrom": [[-4.08, 4.927, -15.523], [-3.294, 0.816, -15.502], [-7.217, 2.199, -15.494], [-6.436, -1.9, -15.437], [-4.905, 2.665, -14.608], [-1.694, 5.34, -14.552], [-0.894, 1.308, -14.43], [-4.121, -1.483, -14.413], [-1.697, -1.01, -13.8], [-2.563, 3.097, -13.709], [-5.56, 0.397, -13.59], [-4.846, -3.738, -13.465], [-3.118, 0.565, -12.546], [-3.751, 5.148, -12.467], [-7.481, 2.04, -12.454], [-6.895, -1.964, -12.343], [-4.791, 2.671, -12.183], [-6.822, 0.06, -11.932], [-4.72, -2.74, -10.643], [-3.124, 0.088, -10.571], [-3.221, 5.408, -10.51], [-1.463, 2.782, -10.517], [-7.807, 2.645, -10.529], [-6.341, 0.009, -10.483], [-4.7, 2.718, -10.282], [-4.682, -0.925, -10.003], [-1.586, -0.915, -9.953], [-6.236, -3.674, -9.919], [-3.041, 1.874, -9.83], [-1.645, 4.549, -9.795], [-4.797, 4.57, -9.791], [-6.276, 1.798, -9.732], [-4.726, -0.904, -7.964], [-1.577, -0.909, -7.933], [-6.28, -3.648, -7.908], [-3.119, 1.823, -7.871], [-1.585, 4.545, -7.852], [-4.731, 4.552, -7.845], [-6.291, 1.802, -7.816], [-3.148, -0.006, -7.355], [-4.733, -2.712, -7.328], [-0.017, -0.002, -7.317], [-1.551, 2.716, -7.311], [-3.155, 5.466, -7.307], [-4.703, 2.726, -7.303], [-6.283, -0.018, -7.304], [-4.724, -2.717, -5.426], [-6.286, -0.009, -5.413], [-3.15, -0.005, -5.443], [-4.714, 2.724, -5.41], [-0.006, -0.0, -5.418], [-1.566, 2.722, -5.415], [-3.146, 5.454, -5.413], [-6.288, -3.633, -4.76], [-1.574, 4.539, -4.762], [-4.714, -0.908, -4.758], [-6.292, 1.814, -4.767], [-1.579, -0.904, -4.761], [-3.142, 1.81, -4.768], [-4.722, 4.544, -4.766], [-6.291, -3.632, -2.798], [-1.573, 4.54, -2.798], [-4.718, -0.908, -2.798], [-6.291, 1.816, -2.798], [-1.573, -0.908, -2.798], [-3.145, 1.816, -2.798], [-4.718, 4.54, -2.798], [-4.718, -2.724, -2.226], [-6.291, 0.0, -2.226], [-3.145, 0.0, -2.226], [-4.718, 2.724, -2.226], [0.0, 0.0, -2.226], [-1.573, 2.724, -2.226], [-3.145, 5.448, -2.226], [-4.718, -2.724, -0.334], [-6.291, 0.0, -0.334], [-3.145, 0.0, -0.334], [-4.718, 2.724, -0.334], [0.0, 0.0, -0.334], [-1.573, 2.724, -0.334], [-3.145, 5.448, -0.334], [-6.291, -3.632, 0.334], [-1.573, 4.54, 0.334], [-4.718, -0.908, 0.334], [-6.291, 1.816, 0.334], [-1.573, -0.908, 0.334], [-3.145, 1.816, 0.334], [-4.718, 4.54, 0.334], [-6.291, -3.632, 2.3], [-1.573, 4.54, 2.3], [-4.718, -0.908, 2.3], [-6.291, 1.816, 2.3], [-1.573, -0.908, 2.3], [-3.145, 1.816, 2.3], [-4.718, 4.54, 2.3], [-4.718, -2.724, 2.872], [-6.291, 0.0, 2.872], [-3.145, 0.0, 2.872], [-4.718, 2.724, 2.872], [0.0, 0.0, 2.872], [-1.573, 2.724, 2.872], [-3.145, 5.448, 2.872], [-4.717, -2.726, 4.764], [-6.291, -0.004, 4.767], [-3.153, -0.01, 4.773], [-4.724, 2.737, 4.776], [0.001, 0.003, 4.764], [-1.56, 2.725, 4.776], [-3.149, 5.448, 4.767], [-6.272, -3.635, 5.438], [-1.578, 4.55, 5.426], [-4.731, -0.925, 5.437], [-6.298, 1.81, 5.418], [-1.565, -0.909, 5.42], [-3.146, 1.816, 5.394], [-4.724, 4.559, 5.444], [-7.854, 2.718, 7.986], [-6.296, 1.801, 7.379], [-6.263, -3.637, 7.411], [-1.586, 4.556, 7.394], [-4.726, 4.569, 7.425], [-3.146, 1.817, 7.349], [-1.564, 2.724, 7.89], [-4.724, 2.728, 7.885], [-3.149, 5.474, 8.0], [-1.558, -0.904, 7.377], [-6.295, -0.009, 7.979], [-3.15, -0.01, 7.892], [-4.738, -0.936, 7.408], [-4.724, -2.728, 8.093], [-1.545, 2.734, 9.746], [-4.749, 2.72, 9.743], [-3.154, 5.534, 9.922], [-1.603, -0.796, 10.59], [-6.275, -0.031, 9.891], [-3.125, -0.046, 9.734], [-4.714, -2.737, 10.07], [-3.145, 1.787, 10.559], [-4.636, -0.767, 10.714], [-1.655, 4.433, 10.628], [-4.592, 4.418, 10.731], [-6.174, 1.775, 10.632], [-6.484, -3.757, 10.765], [0.009, -0.041, 9.883], [-4.723, -2.744, 12.321], [-2.099, 0.627, 12.68], [-2.594, 3.324, 12.664], [-4.674, 1.542, 12.669], [-7.038, 3.136, 13.277], [-3.889, 5.976, 13.216], [-6.311, -0.9, 13.268], [-0.729, 2.288, 14.183], [-4.736, 3.683, 14.176], [-3.941, -0.489, 14.19], [-1.563, 6.354, 14.194], [-5.481, 1.366, 15.165], [-2.358, 4.092, 15.161], [-4.7, -2.71, 15.127], [-1.558, 0.011, 15.146], [-7.064, 3.178, 16.045], [-3.911, 5.914, 16.041], [-6.288, -0.894, 16.05], [-3.131, 1.823, 16.057], [-3.914, -0.445, 16.985], [-0.777, 2.273, 16.985], [-4.704, 3.64, 16.988], [-1.564, 6.36, 17.008], [-5.488, 1.371, 17.909], [-2.358, 4.089, 17.908], [-4.699, -2.72, 17.894], [-1.562, 0.003, 17.892], [-3.909, 5.891, 18.876], [-7.06, 3.166, 18.856], [-3.14, 1.836, 18.866], [-6.288, -0.895, 18.83]]}}, {"contact_face": "(111)", "contact_strains_percent": [-4.5, -4.5], "area_angstrom2": 60.0, "formula": "Al28Ga27N62Os23Ti29", "electron_barrier_eV": 0.49, "hole_barrier_eV": 3.69, "interface_energy_J_per_m2": 1.92, "rough_electron_barrier_at_the_opposite_face_eV": 2.83, "k_mesh": [4, 4, 1], "largest_force_eV_per_angstrom": 0.014, "relaxation_settled": true, "thickest_mixed_layer_angstrom": 0.2, "contact_atoms": 52, "contact_atoms_over_3.6_angstrom_from_the_semiconductors": 28, "structure_from_the_learned_potential": {"lattice_angstrom": [[-1.573, 8.172, 0.0], [-6.291, -5.448, 0.0], [-1.494, -2.65, 33.77]], "species": ["Os", "Os", "Os", "Os", "Ti", "Ti", "Ti", "Ti", "Os", "Os", "Os", "Os", "Ti", "Ti", "Ti", "Ti", "N", "N", "N", "N", "N", "N", "N", "Ga", "Ga", "Ga", "Ga", "Ga", "Ga", "N", "N", "N", "N", "N", "N", "N", "Al", "Al", "Al", "Al", "Al", "Al", "Al", "N", "N", "N", "N", "N", "N", "N", "Ga", "Ga", "Ga", "Ga", "Ga", "Ga", "Ga", "N", "N", "N", "N", "N", "N", "N", "Al", "Al", "Al", "Al", "Al", "Al", "Al", "N", "N", "N", "N", "N", "N", "N", "Ga", "Ga", "Ga", "Ga", "Ga", "Ga", "Ga", "N", "N", "N", "N", "N", "N", "N", "Al", "Al", "Al", "Al", "Al", "Al", "Al", "N", "N", "N", "N", "N", "N", "N", "Ga", "Ga", "Ga", "Ga", "Ga", "Ga", "Ga", "Al", "Al", "N", "N", "N", "N", "N", "Al", "N", "Al", "Al", "Al", "Al", "N", "Ti", "N", "N", "N", "N", "N", "N", "Ti", "Ti", "Ti", "Ti", "Os", "Os", "Os", "Ti", "Ti", "Ti", "Ti", "Os", "Os", "Os", "Os", "Ti", "Ti", "Ti", "Ti", "Os", "Os", "Os", "Os", "Ti", "Ti", "Ti", "Ti", "Os", "Os", "Os", "Os", "Ti", "Ti", "Ti", "Ti"], "cartesian_positions_angstrom": [[-5.52, 0.478, -14.945], [-4.699, -3.657, -14.944], [-2.401, 3.146, -14.944], [-1.586, -0.918, -14.964], [-1.612, 5.491, -13.99], [-3.886, -1.374, -13.989], [-0.833, 1.304, -13.989], [-4.729, 2.715, -13.852], [-6.304, -1.827, -13.316], [-3.932, 5.024, -13.024], [-7.131, 2.252, -13.025], [-3.131, 0.861, -13.019], [-5.578, 0.331, -12.116], [-4.799, -3.538, -12.109], [-2.25, 3.181, -12.107], [-1.573, -0.914, -11.4], [-3.145, 5.292, -10.914], [-7.738, 2.798, -10.911], [-3.272, 0.069, -10.908], [-4.714, -2.785, -10.337], [-1.628, 2.746, -10.335], [-6.243, 0.032, -10.332], [-4.717, 2.722, -10.422], [-4.642, -0.958, -9.811], [-6.374, -3.674, -9.809], [-1.57, 4.627, -9.811], [-4.621, 4.512, -9.815], [-6.316, 1.913, -9.815], [-3.22, 1.74, -9.812], [-4.69, -0.906, -7.896], [-6.302, -3.658, -7.895], [-1.59, 4.562, -7.896], [-4.679, 4.55, -7.882], [-6.319, 1.846, -7.882], [-3.157, 1.775, -7.881], [-1.573, -0.909, -7.872], [-4.718, 2.724, -7.317], [-6.284, 0.018, -7.333], [-4.706, -2.739, -7.332], [-1.592, 2.72, -7.331], [-3.143, 5.513, -7.304], [-0.058, -0.032, -7.304], [-3.09, -0.037, -7.303], [-4.72, -2.725, -5.442], [-6.29, -0.0, -5.443], [-3.151, 0.0, -5.408], [-4.72, 2.724, -5.429], [0.001, 0.004, -5.408], [-1.574, 2.726, -5.442], [-3.144, 5.446, -5.408], [-6.292, -3.631, -4.763], [-1.573, 4.541, -4.763], [-4.719, -0.908, -4.763], [-6.293, 1.818, -4.762], [-1.574, -0.907, -4.76], [-3.147, 1.815, -4.761], [-4.717, 4.541, -4.762], [-6.291, -3.632, -2.798], [-1.573, 4.54, -2.798], [-4.718, -0.908, -2.798], [-6.291, 1.816, -2.798], [-1.573, -0.908, -2.798], [-3.145, 1.816, -2.798], [-4.718, 4.54, -2.798], [-4.718, -2.724, -2.226], [-6.291, 0.0, -2.226], [-3.145, 0.0, -2.226], [-4.718, 2.724, -2.226], [0.0, 0.0, -2.226], [-1.573, 2.724, -2.226], [-3.145, 5.448, -2.226], [-4.718, -2.724, -0.334], [-6.291, 0.0, -0.334], [-3.145, 0.0, -0.334], [-4.718, 2.724, -0.334], [0.0, 0.0, -0.334], [-1.573, 2.724, -0.334], [-3.145, 5.448, -0.334], [-6.291, -3.632, 0.334], [-1.573, 4.54, 0.334], [-4.718, -0.908, 0.334], [-6.291, 1.816, 0.334], [-1.573, -0.908, 0.334], [-3.145, 1.816, 0.334], [-4.718, 4.54, 0.334], [-6.291, -3.632, 2.3], [-1.573, 4.54, 2.3], [-4.718, -0.908, 2.3], [-6.291, 1.816, 2.3], [-1.573, -0.908, 2.3], [-3.145, 1.816, 2.3], [-4.718, 4.54, 2.3], [-4.718, -2.724, 2.872], [-6.291, 0.0, 2.872], [-3.145, 0.0, 2.872], [-4.718, 2.724, 2.872], [0.0, 0.0, 2.872], [-1.573, 2.724, 2.872], [-3.145, 5.448, 2.872], [-4.709, -2.751, 4.811], [-6.287, 0.007, 4.769], [-3.156, -0.009, 4.774], [-4.71, 2.754, 4.795], [0.012, 0.006, 4.785], [-1.574, 2.731, 4.795], [-3.174, 5.433, 4.781], [-6.298, -3.627, 5.432], [-1.581, 4.571, 5.394], [-4.731, -0.929, 5.404], [-6.264, 1.822, 5.4], [-1.567, -0.919, 5.369], [-3.159, 1.806, 5.398], [-4.717, 4.543, 5.468], [-7.806, 2.685, 7.831], [-1.666, 2.818, 7.812], [-4.744, -0.959, 7.37], [-1.541, -0.928, 7.318], [-6.216, 1.825, 7.385], [-1.584, 4.614, 7.354], [-3.171, 1.773, 7.374], [-3.145, -0.091, 7.815], [-6.336, -3.615, 7.479], [-6.274, 0.009, 7.91], [-3.053, 5.533, 8.126], [-4.797, -2.687, 8.142], [-4.681, 2.646, 8.137], [-4.702, 4.55, 7.808], [-1.405, 0.974, 9.848], [-2.957, -0.213, 9.663], [-6.247, 0.074, 9.786], [-4.922, -2.594, 10.091], [-2.893, 5.673, 10.09], [-4.64, 2.51, 10.106], [-1.837, 2.855, 9.662], [-4.689, 4.585, 10.316], [-7.561, 1.407, 10.456], [-6.706, -1.698, 10.546], [-4.46, 0.53, 10.533], [-2.293, -1.169, 11.417], [-5.581, -4.12, 11.44], [-2.965, 2.71, 11.434], [-1.508, 0.963, 12.478], [-4.599, -1.799, 12.263], [-2.339, 5.037, 12.244], [-5.451, 2.4, 12.242], [-0.695, 3.257, 13.232], [-3.896, 0.545, 13.222], [-1.525, 7.283, 13.22], [-4.627, 4.603, 13.181], [-6.228, 0.066, 14.033], [-3.085, 2.807, 14.192], [-5.418, -4.031, 14.162], [-2.307, -1.311, 14.19], [-5.44, 2.339, 15.082], [-2.296, 5.053, 15.092], [-4.646, -1.755, 15.081], [-1.508, 0.972, 15.132], [-0.711, 3.26, 16.026], [-3.888, 0.516, 16.024], [-1.495, 7.314, 16.023], [-4.654, 4.604, 16.056], [-6.224, 0.063, 16.936], [-3.083, 2.789, 16.975], [-5.435, -4.022, 16.968], [-2.294, -1.302, 16.973], [-1.507, 0.973, 17.899], [-4.672, -1.74, 17.909], [-2.274, 5.071, 17.911], [-5.439, 2.312, 17.909]]}, "structure_relaxed_in_r2scan": {"lattice_angstrom": [[-1.573, 8.172, 0.0], [-6.291, -5.448, 0.0], [-1.547, -2.646, 33.726]], "species": ["Os", "Os", "Os", "Os", "Ti", "Ti", "Ti", "Ti", "Os", "Os", "Os", "Os", "Ti", "Ti", "Ti", "Ti", "N", "N", "N", "N", "N", "N", "N", "Ga", "Ga", "Ga", "Ga", "Ga", "Ga", "N", "N", "N", "N", "N", "N", "N", "Al", "Al", "Al", "Al", "Al", "Al", "Al", "N", "N", "N", "N", "N", "N", "N", "Ga", "Ga", "Ga", "Ga", "Ga", "Ga", "Ga", "N", "N", "N", "N", "N", "N", "N", "Al", "Al", "Al", "Al", "Al", "Al", "Al", "N", "N", "N", "N", "N", "N", "N", "Ga", "Ga", "Ga", "Ga", "Ga", "Ga", "Ga", "N", "N", "N", "N", "N", "N", "N", "Al", "Al", "Al", "Al", "Al", "Al", "Al", "N", "N", "N", "N", "N", "N", "N", "Ga", "Ga", "Ga", "Ga", "Ga", "Ga", "Ga", "Al", "Al", "N", "N", "N", "N", "N", "Al", "N", "Al", "Al", "Al", "Al", "N", "Ti", "N", "N", "N", "N", "N", "N", "Ti", "Ti", "Ti", "Ti", "Os", "Os", "Os", "Ti", "Ti", "Ti", "Ti", "Os", "Os", "Os", "Os", "Ti", "Ti", "Ti", "Ti", "Os", "Os", "Os", "Os", "Ti", "Ti", "Ti", "Ti", "Os", "Os", "Os", "Os", "Ti", "Ti", "Ti", "Ti"], "cartesian_positions_angstrom": [[-5.473, 0.509, -14.931], [-4.626, -3.623, -14.934], [-2.333, 3.164, -14.933], [-1.518, -0.892, -14.917], [-1.564, 5.505, -13.964], [-3.823, -1.313, -13.955], [-0.738, 1.314, -13.953], [-4.672, 2.738, -13.839], [-6.233, -1.801, -13.3], [-3.834, 5.047, -12.975], [-7.074, 2.312, -12.959], [-3.09, 0.891, -12.996], [-5.594, 0.377, -12.144], [-4.653, -3.432, -12.162], [-2.146, 3.09, -12.168], [-1.584, -0.899, -11.254], [-3.171, 5.336, -10.858], [-7.752, 2.756, -10.862], [-3.257, 0.096, -10.88], [-4.696, -2.772, -10.34], [-1.616, 2.738, -10.339], [-6.259, 0.035, -10.346], [-4.734, 2.723, -10.391], [-4.651, -0.938, -9.83], [-6.347, -3.685, -9.842], [-1.587, 4.625, -9.831], [-4.634, 4.51, -9.792], [-6.318, 1.895, -9.792], [-3.214, 1.768, -9.808], [-4.696, -0.901, -7.891], [-6.295, -3.656, -7.896], [-1.591, 4.556, -7.891], [-4.681, 4.55, -7.852], [-6.321, 1.84, -7.85], [-3.156, 1.78, -7.861], [-1.574, -0.908, -7.862], [-4.719, 2.722, -7.314], [-6.29, 0.012, -7.334], [-4.709, -2.734, -7.337], [-1.585, 2.718, -7.341], [-3.139, 5.509, -7.305], [-0.058, -0.025, -7.306], [-3.096, -0.034, -7.309], [-4.721, -2.724, -5.434], [-6.291, -0.004, -5.432], [-3.152, -0.001, -5.4], [-4.719, 2.723, -5.416], [0.001, 0.006, -5.398], [-1.572, 2.725, -5.436], [-3.142, 5.444, -5.398], [-6.292, -3.63, -4.77], [-1.572, 4.538, -4.77], [-4.72, -0.909, -4.769], [-6.293, 1.816, -4.77], [-1.574, -0.908, -4.768], [-3.145, 1.815, -4.77], [-4.718, 4.541, -4.77], [-6.291, -3.632, -2.798], [-1.573, 4.54, -2.798], [-4.718, -0.908, -2.798], [-6.291, 1.816, -2.798], [-1.573, -0.908, -2.798], [-3.145, 1.816, -2.798], [-4.718, 4.54, -2.798], [-4.718, -2.724, -2.226], [-6.291, 0.0, -2.226], [-3.145, 0.0, -2.226], [-4.718, 2.724, -2.226], [0.0, 0.0, -2.226], [-1.573, 2.724, -2.226], [-3.145, 5.448, -2.226], [-4.718, -2.724, -0.334], [-6.291, 0.0, -0.334], [-3.145, 0.0, -0.334], [-4.718, 2.724, -0.334], [0.0, 0.0, -0.334], [-1.573, 2.724, -0.334], [-3.145, 5.448, -0.334], [-6.291, -3.632, 0.334], [-1.573, 4.54, 0.334], [-4.718, -0.908, 0.334], [-6.291, 1.816, 0.334], [-1.573, -0.908, 0.334], [-3.145, 1.816, 0.334], [-4.718, 4.54, 0.334], [-6.291, -3.632, 2.3], [-1.573, 4.54, 2.3], [-4.718, -0.908, 2.3], [-6.291, 1.816, 2.3], [-1.573, -0.908, 2.3], [-3.145, 1.816, 2.3], [-4.718, 4.54, 2.3], [-4.718, -2.724, 2.872], [-6.291, 0.0, 2.872], [-3.145, 0.0, 2.872], [-4.718, 2.724, 2.872], [0.0, 0.0, 2.872], [-1.573, 2.724, 2.872], [-3.145, 5.448, 2.872], [-4.705, -2.751, 4.804], [-6.285, 0.006, 4.762], [-3.159, -0.006, 4.761], [-4.712, 2.759, 4.782], [0.013, 0.001, 4.771], [-1.571, 2.73, 4.785], [-3.174, 5.426, 4.768], [-6.294, -3.635, 5.439], [-1.58, 4.572, 5.405], [-4.73, -0.93, 5.417], [-6.261, 1.823, 5.413], [-1.57, -0.925, 5.368], [-3.163, 1.812, 5.402], [-4.713, 4.543, 5.524], [-7.819, 2.665, 7.866], [-1.656, 2.811, 7.818], [-4.735, -0.949, 7.371], [-1.549, -0.934, 7.285], [-6.219, 1.826, 7.373], [-1.576, 4.613, 7.352], [-3.171, 1.786, 7.351], [-3.13, -0.075, 7.828], [-6.334, -3.629, 7.444], [-6.267, 0.012, 7.935], [-3.051, 5.54, 8.132], [-4.798, -2.697, 8.132], [-4.68, 2.653, 8.137], [-4.698, 4.553, 7.72], [-1.335, 0.976, 9.882], [-2.932, -0.15, 9.662], [-6.236, 0.078, 9.812], [-4.953, -2.619, 10.064], [-2.865, 5.712, 10.098], [-4.63, 2.508, 10.097], [-1.787, 2.852, 9.661], [-4.696, 4.602, 10.431], [-7.566, 1.44, 10.445], [-6.66, -1.719, 10.562], [-4.438, 0.566, 10.551], [-2.324, -1.139, 11.41], [-5.538, -4.087, 11.512], [-2.943, 2.794, 11.41], [-1.512, 1.003, 12.475], [-4.594, -1.745, 12.313], [-2.316, 5.08, 12.269], [-5.441, 2.403, 12.267], [-0.696, 3.292, 13.259], [-3.893, 0.571, 13.247], [-1.509, 7.322, 13.248], [-4.619, 4.626, 13.202], [-6.222, 0.096, 14.056], [-3.079, 2.832, 14.201], [-5.41, -3.996, 14.19], [-2.288, -1.279, 14.198], [-5.432, 2.372, 15.099], [-2.293, 5.08, 15.1], [-4.633, -1.724, 15.094], [-1.5, 1.001, 15.145], [-0.706, 3.286, 16.03], [-3.872, 0.544, 16.034], [-1.486, 7.351, 16.026], [-4.643, 4.634, 16.054], [-6.215, 0.094, 16.944], [-3.074, 2.818, 16.964], [-5.429, -3.986, 16.966], [-2.282, -1.273, 16.966], [-1.498, 1.0, 17.896], [-4.659, -1.714, 17.899], [-2.267, 5.102, 17.895], [-5.428, 2.35, 17.898]]}}], "notes_on_the_results": {"notes": ["in cells 1 and 2 the two interfaces together hold much more N than the semiconductor's formula gives, as the search could add and remove atoms; a real contact with less N to draw on could have another barrier", "the search could add or remove atoms at the chemical potentials given, as if from a reservoir, and the interface energy includes what that gained; had the two crystals been their only source, with pure elements left over or the alloy's proportions shifted, the same cells would give 2.93 J/m², or less if those elements reacted in turn"]}, "run_times": ["structure search with the learned potential PET-MAD, 2 runs (169 to 175 atoms): 915 to 917 s each on 16 vCPUs (AMD EPYC).", "r²SCAN relaxation in our DFT code, 2 runs (169 to 175 atoms): 316 to 415 s each on 16 vCPUs (AMD EPYC).", "r²SCAN single point in our DFT code (175 atoms): 1,173 s on 16 vCPUs (AMD EPYC).", "r²SCAN single point in our DFT code (169 atoms): 210 s on 16 vCPUs (AMD EPYC)."]}